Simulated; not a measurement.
{"formula": "CuCoSe6", "space_group": "P-1", "property": "band gap", "method": {"name": "HSE06, without phonons or spin–orbit coupling", "program": "dft", "known_error": "In our tests HSE06 closed several narrow gaps, of up to 0.3 eV, and an optical one of 0.75 eV. A zero can also be false where the real crystal has a lower symmetry."}, "notes": ["The calculation keeps the crystal's symmetry, so it could miss a gap that needs orbitals or charges to order, or atoms to pair.", "The remaining notes are on the crystal's structure and ground state.", "r²SCAN puts Cu's and Ag's filled d levels too high, so such a compound's gap is typically 0.6 to 1.1 eV too narrow, and can close."], "structure": {"cell": {"a": 5.817, "b": 5.817, "c": 6.061, "alpha": 113.97, "beta": 107.41, "gamma": 91.03}, "sites": [["Cu", "1a", 0, 0, 0], ["Co", "1e", 0.5, 0.5, 0], ["Se", "2i", 0.0883, 0.566, 0.8773], ["Se", "2i", 0.3426, 0.0731, 0.8762], ["Se", "2i", 0.4288, 0.3434, 0.5478]], "relaxed_in": "r²SCAN", "starting_structure": "a calculated one from the Alexandria database"}, "values": {"band_gap_eV": 0.0}, "ground_state": {"method": "r²SCAN", "program": "dft", "energy_above_hull_meV_per_atom": 80, "band_gap_eV": 0.0, "magnetic_order": "none"}, "notes_on_the_results": {"notes": ["The valence and conduction bands overlap, by at least 0.04 eV."]}, "run_times": {"this_property": ["HSE06 single point with band energies (8 atoms, 100 k-points, bands at 16 k-points): 40 s on 16 vCPUs (AMD EPYC).", "HSE06 single point (8 atoms, 100 k-points): 26 s on 16 vCPUs (AMD EPYC).", "Together these used 18 vCPU-minutes."]}}